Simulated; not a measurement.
{"formula": "Al4SnO7", "space_group": "Pmn2_1", "property": "point defect", "of": {"defect": "interstitial Sn"}, "method": {"name": "HSE06 supercell at one k-point, with the atoms held where r²SCAN left them after a search in PBEsol, and corrected for its size", "program": "VASP 6.6.1, with our DFT code for the band gap and the permittivities, and pydefect 0.10.1 for the correction"}, "notes": ["Charges from +4 to 0 were calculated, in a supercell of 96 atoms whose images lie 10.4 Å apart. There, at one mean-value k-point, away from Γ, VASP relaxed 19 defect structures with PBEsol, and then, with r²SCAN, the best at each charge that the defect held. A relaxation stops, often at its first step in the second functional, once it is predicted to gain under 4 meV more in the first or 8 meV in the second, and that gain is counted. One that runs out of steps may have up to 50 meV left. The size correction (after Kumagai and Oba) uses a static permittivity of 5.7 to 8.5 by axis.", "Each charge's spin was chosen at a k-point that splits degenerate levels, and in PBEsol unless another came close there, so a higher one may be the true one. Only its likeliest places were calculated, so a lower one may have been missed. Only the nearest neighbours are listed, so longer bonds may be left out.", "The remaining notes are on the crystal's structure and ground state.", "The gap in r²SCAN is typically 20 to 30% too narrow, by our tests."], "caution": "Some of these results are doubtful; see the notes after them.", "structure": {"cell": {"a": 12.64, "b": 5.177, "c": 4.966}, "sites": [["Al", "4b", 0.1207, 0.1699, 0], ["Al", "4b", 0.2443, 0.6732, 0.0139], ["Sn", "2a", 0, 0.6663, 0.3401], ["O", "2a", 0, 0.3104, 0.1005], ["O", "4b", 0.1237, 0.8375, 0.0835], ["O", "4b", 0.1479, 0.1957, 0.6646], ["O", "4b", 0.2199, 0.3643, 0.1676]], "relaxed_in": "r²SCAN", "starting_structure": "a calculated one from the Alexandria database"}, "values": {"host_band_gap_eV": 4.67, "stable_charges": [4, 2, 1, 0], "further_charges_may_be_stable": true, "transition_levels": [{"charges": "+4/+2", "above_valence_band_eV": null, "below_conduction_band_eV": null}, {"charges": "+2/+1", "above_valence_band_eV": 1.95, "below_conduction_band_eV": 2.72}, {"charges": "+1/0", "above_valence_band_eV": 2.92, "below_conduction_band_eV": 1.75}]}, "ground_state": {"method": "r²SCAN", "program": "our DFT code", "energy_above_hull_meV_per_atom": 110, "magnetic_order": "none"}, "notes_on_the_results": {"notes": ["VASP then ran HSE06 on five of the defect's structures and on the perfect cell, with the atoms held. Those are the states that were stable in r²SCAN or might become so, and the hybrid hasn't tested any other charge. The valence-band top is the perfect cell's highest level, moved by r²SCAN's step from its k-point to the true top, and the gap of 4.7 eV is HSE06's by our DFT code. These values leave out spin–orbit coupling, which narrows the ground state's gap by 0.02 eV.", "As the Fermi level rises through the gap, the defect's charge goes from +4 to +2, then +1, then 0. A charge between +4 and +2 may be stable too. (+2/+1) lies 1.95 eV above the valence-band top and 2.72 eV below the conduction-band bottom. (+1/0) lies 2.92 eV above the valence-band top and 1.75 eV below the conduction-band bottom. No negative state was found to be stable in the gap.", "At a charge of +2, it has 3 O at 2.13 to 2.30 Å. At a charge of +1, with one unpaired electron and 75% of the atoms' spin on three Sn, it has 3 O at 2.23 to 2.29 Å, and one Sn atom has moved 1.3 Å away from it. At a charge of 0, it has 3 O at 2.32 Å, and one Sn atom has moved 1.1 Å away from it. At a charge of +4, it has 5 O at 1.97 to 2.31 Å, and 2 Al atoms have moved 1.3 Å away from it.", "Where this defect's charge is +4 or +3, an atom has left its site, or a carrier lies some way off, so the defect has no clear centre. The size correction's point charge is then put at whichever of several places, among the defect's parts, makes the correction largest. One point charge describes so extended a defect only roughly, so those energies and their levels are less sure.", "At a charge of +4 at least one starting structure didn't settle, or rearranged the whole cell, and is left out. No run was made at a negative charge, since the search stops where PBEsol shows no level of the defect's own for more electrons, so such a state isn't ruled out.", "In the study in r²SCAN, the last hole at a charge of +4 is bound hardly more deeply, if at all, than one that traps itself in the perfect crystal, which gains 0.74 eV with its self-interaction avoided. So it may belong or pass to the host, and that charge may not be stable. HSE06 often makes so wide a gap too narrow, by a few tenths of an eV or, in the widest, by over 2 eV, so levels may lie further from one edge or both than is given, and one just inside the true gap may be missed.", "At one or more charges, the potentials at the distant atoms, on which the correction for the supercell's size is aligned, disagree among themselves. So that correction is unusually uncertain there, and the values that it's likeliest to spoil aren't given."], "on_the_method": {"known_error": "This sort of defect wasn't checked systematically, but donors' levels deeper than 0.1 eV were 0.3 eV from measured ones on average, and anion vacancies' 0.5 eV."}}, "run_times": {"this_property": ["Our DFT code, r²SCAN single point (24 atoms, 32 k-points): 14 s on 4 vCPUs (AMD EPYC).", "Our DFT code, HSE06 single point with band energies (24 atoms, 18 k-points, bands at 1 k-point): 74 s on 16 vCPUs (AMD EPYC).", "Our DFT code, r²SCAN single point with band energies (24 atoms, 64 k-points, bands at 4 k-points): 19 s on 4 vCPUs (AMD EPYC).", "Our DFT code, r²SCAN DFPT Γ-point phonons, permittivity and Born charges with their ground state (24 atoms, 32 k-points, further k-points of its own for the field's response): 62 s on 16 vCPUs (AMD EPYC).", "pydefect, finite-size charge corrections, 22 runs: 2 to 3 s each on 4 vCPUs (AMD EPYC), summing to 56 s.", "Its runs, timed or not, include those on the perfect crystal, and the semilocal search for the defect's structures."]}}